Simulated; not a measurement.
{"formula": "Cu4MnSi2S7", "space_group": "C2", "property": "dielectric response", "method": {"name": "r²SCAN finite displacements for the vibrations and the Born charges, by forces and Berry phases, and PBEsol+U (U = 3.9 eV on Mn) perturbation theory for the electronic permittivity, at 0 K, in its magnetic order and averaged over that order's domains", "program": "dft", "known_error": "In our tests on magnetic insulators, nearly all with a U, PBEsol's electronic permittivity on its own structures was typically 17% above the measured one (17 crystals, whose mean errors ran from 5 to 40%), and in CrN, where it stood in as it does here, both permittivities were about 35% above those of one measured film."}, "notes": ["The indices and the reflectance, at normal incidence, hold well below the gap and above the vibrations, and the polarisability is by Clausius and Mossotti's relation. A single permittivity is a mean over directions, and the single index and the reflectance follow from the mean electronic permittivity. The principal indices are listed lowest first, and the birefringence is their spread.", "Tensors have x along a and y in the plane of a and b, and a Born tensor is that of the atom at its site's listed position, with a row for each direction of the field. An element's sites are numbered in the structure's order.", "The listed frequencies are harmonic, at Γ and transverse, with each degenerate set given once. Stability away from Γ wasn't calculated.", "The static permittivity is for a cell that keeps its shape, so it leaves out any part from a piezoelectric strain.", "The remaining notes are on the crystal's structure and ground state.", "r²SCAN can choose the wrong magnetic order, or give one to a crystal that really has none."], "caution": "Some of these results are doubtful; see the notes after them.", "structure": {"cell": {"a": 11.522, "b": 5.324, "c": 8.298, "beta": 99.52}, "sites": [["Cu", "4c", 0.1403, -0.0003, 0.4359], ["Cu", "4c", 0.2091, 0.5, 0.1424], ["Mn", "2a", 0, 0.0166, 0], ["Si", "4c", 0.077, 0.5215, 0.7108], ["S", "2b", 0, 0.2788, 0.5], ["S", "4c", 0.0645, 0.7381, 0.2262], ["S", "4c", 0.1471, 0.2765, 0.9074], ["S", "4c", 0.215, 0.741, 0.6469]], "relaxed_in": "r²SCAN", "starting_structure": "a guess, made by putting other elements into another crystal's structure, and relaxing or resizing it with learned potentials"}, "values": {"static_permittivity": 10.1, "electronic_permittivity": 8.14, "ionic_permittivity": 2.01, "refractive_index": 2.85, "principal_refractive_indices": [2.825, 2.834, 2.901], "birefringence": 0.075, "reflectance_below_the_gap": 0.231, "electronic_polarisability_Å3_per_formula_unit": 42.2, "static_permittivity_tensor": [[9.76, 0, 0.22], [0, 9.95, 0], [0.22, 0, 10.7]], "electronic_permittivity_tensor": [[8.1, 0, 0.19], [0, 8.03, 0], [0.19, 0, 8.3]], "born_charges_e": [{"site": "Cu1", "mean": 0.63, "tensor": [[0.63, -0.07, -0.01], [0.2, 0.67, -0.06], [-0.03, -0.01, 0.57]]}, {"site": "Cu2", "mean": 0.63, "tensor": [[0.57, -0.01, 0.02], [0, 0.61, 0.09], [0.02, -0.13, 0.72]]}, {"site": "Mn", "mean": 2.17, "tensor": [[1.8, 0, -0.33], [0, 2.41, 0], [-0.32, 0, 2.28]]}, {"site": "Si", "mean": 3.11, "tensor": [[3.26, 0.07, 0.04], [0.06, 2.91, -0.11], [0.05, -0.01, 3.17]]}, {"site": "S1", "mean": -1.59, "tensor": [[-1.01, 0, -0.7], [0, -1.24, 0], [-0.68, 0, -2.52]]}, {"site": "S2", "mean": -1.62, "tensor": [[-1.72, -0.62, 0.33], [-0.49, -1.69, 0.61], [0.2, 0.57, -1.46]]}, {"site": "S3", "mean": -1.63, "tensor": [[-1.34, -0.07, -0.1], [-0.16, -1.73, 0.83], [0.08, 0.85, -1.83]]}, {"site": "S4", "mean": -1.4, "tensor": [[-1.79, -0.49, 0.23], [-0.5, -1.36, 0.11], [0.17, 0.14, -1.06]]}], "infrared_active_frequencies_cm-1": [67, 72, 79, 83, 84, 89, 99, 106, 112, 115, 118, 128, 169, 192, 192, 193, 204, 232, 261, 264, 273, 276, 279, 281, 286, 299, 302, 308, 312, 320, 328, 363, 368, 422, 464, 499, 504, 525, 536], "permittivity_that_each_adds": [0.02, 0.01, 0.0, 0.03, 0.01, 0.01, 0.0, 0.01, 0.0, 0.01, 0.01, 0.01, 0.07, 0.1, 0.0, 0.13, 0.01, 0.0, 0.01, 0.06, 0.0, 0.08, 0.05, 0.1, 0.03, 0.01, 0.03, 0.03, 0.1, 0.06, 0.07, 0.01, 0.05, 0.29, 0.05, 0.09, 0.17, 0.26, 0.04], "other_optical_frequencies_cm-1": [], "highest_polar_longitudinal_frequency_cm-1": 551}, "ground_state": {"method": "r²SCAN", "program": "dft", "energy_above_hull_meV_per_atom": 0, "magnetic_order": "antiferromagnetic"}, "notes_on_the_results": {"notes": ["Those differ slightly, which adds to the error of any difference between the runs, and can by itself fail a check.", "Perturbation theory here doesn't take r²SCAN with spin, so the electronic permittivity is PBEsol+U's, on the same structure. HSE06 gave no electronic permittivity. The response to a field didn't converge with the k-points of our usual mesh, and no finer one was run. So PBEsol stood in for HSE06, with a U of 3.9 eV on Mn. In our tests PBEsol+U's value was 8 to 34% above HSE06's in seven magnets, and 81% in one with a narrow gap, so it doesn't compare well with another crystal's in HSE06.", "Of the 2.01 that the ions add to the mean permittivity, 0.29 comes from the vibration at 422 cm⁻¹ (kinetic energy 59% S and 40% Si), 0.26 from that at 525 cm⁻¹ (60% Si and 40% S) and 0.17 from that at 504 cm⁻¹ (63% Si and 37% S). The lowest vibration that adds 0.1 or more is at 193 cm⁻¹ (38% S, 29% Cu, 19% Mn and 14% Si), and adds 0.13. The polar vibrations' mean frequency, weighted by what each adds and taken over inverse squares, is 289 cm⁻¹. That leaves out those under 115 cm⁻¹, which together add only 0.09.", "The lowest optical vibration's kinetic energy is 63% Cu, 21% S and 13% Mn, and the highest one's 61% Si and 39% S.", "For comparison, the crystal was relaxed again and calculated wholly in PBEsol, with a U of 3.9 eV on Mn. Its volume there is 1.5% smaller. Its gap on the k-mesh is then 1.45 eV. That gives a mean electronic permittivity of 8.30 and a static one of 10.3, with the lowest vibration at 64 cm⁻¹. That relaxation, and any run in PBEsol with phonons or Berry phases, count in this record's times, but not in its values.", "A separate calculation in HSE06, on the structure that is given, and free to go on to a finer k-mesh, gave a mean electronic permittivity of 6.28.", "The remaining notes are on the crystal's structure and ground state.", "Without a U, the gap in r²SCAN of a compound with moments on an open d shell can be several times too narrow."]}, "run_times": {"this_property": ["r²SCAN finite-difference Γ-point phonons with their ground state (28 atoms, 36 k-points, spin-polarised): 14 min on 16 vCPUs (AMD EPYC).", "r²SCAN single point with Berry-phase polarisation, 85 runs (28 atoms, 60 k-points, spin-polarised): 26 s to 2.7 min each on 16 vCPUs, summing to 99 min.", "HSE06 single point (28 atoms, 12 k-points, spin-polarised): 79 s on 16 vCPUs (Intel Xeon).", "HSE06 DFPT permittivity and Born charges with their ground state (28 atoms, 12 k-points, spin-polarised): 51 min on 32 vCPUs (Intel Xeon).", "PBEsol+U single point, 3 runs (28 atoms, spin-polarised): from 16 s (18 k-points) to 81 s (90 k-points) on 16 vCPUs, summing to 2.3 min.", "PBEsol+U single point with band energies, 4 runs (28 atoms, 90 k-points, spin-polarised): from 24 s (bands at 7 k-points) to 2.8 min (bands at 109 k-points) on 16 vCPUs, summing to 6.0 min.", "PBEsol+U DFPT permittivity and Born charges with their ground state (28 atoms, 12 k-points, spin-polarised): 4.3 min on 16 vCPUs (Intel Xeon).", "PBEsol+U DFPT permittivity and Born charges with their ground state (28 atoms, 60 k-points, further k-points of its own for the field's response, spin-polarised): 3.5 min on 16 vCPUs (AMD EPYC).", "PBEsol+U relaxation (28 atoms, 18 k-points, spin-polarised, 6 steps): 23 s on 16 vCPUs (AMD EPYC).", "PBEsol+U DFPT Γ-point phonons, permittivity and Born charges with their ground state (28 atoms, 60 k-points, further k-points of its own for the field's response, spin-polarised): 34 min on 16 vCPUs (Intel Xeon).", "Together these used 71 vCPU-hours."]}}